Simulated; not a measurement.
{"fragment": "Ti(CH3C(CH2)CH3)I3", "formula": "TiC4H8I3", "face": "γ-TiAl(110)", "about": "Part of a network of reactions for the thermal atomic layer deposition of TiAl on itself. The slab was cut from the crystal at rev-vdW-DF2's lattice (a = 2.808, c = 4.064 Å), and is 8.4 Å thick, with its lowest 57% of atoms held and Al outermost. Its indices are those of the usual four-atom cell, whose a is √2 times that one. In rev-vdW-DF2 it had the lowest surface energy, by only 1 to 3%, of 8 endings of 5 low-index faces that aren't polar, each in its smallest cell, at chemical potentials midway between those of the film's equilibria with its two neighbouring solids. In rev-vdW-DF2's tests of this slab with Cl, CO and an adatom, a finer k-mesh than the energies' moved an energy of adsorption by up to 0.02 eV (1.3%), a wider cell (where the site was the same) by 0.02 eV (1.4%), and more held layers by 0.09 eV (6.0%), where the percentages are of those energies' mean size. The film is taken to be this form of the crystal, though it may grow in another, or be amorphous. The clean slab has no moment in rev-vdW-DF2, but r²SCAN+rVV10 has a magnetic state that is 5 meV an atom lower, which isn't used.", "method": "Plane-wave PAW DFT. rev-vdW-DF2 made the structures and vibrations, from starts that learned potentials proposed, and r²SCAN+rVV10, optB88-vdW and RPBE are single points on those structures. optB88-vdW is close kin to rev-vdW-DF2, so their agreement shows little, and RPBE has no dispersion, so it binds large fragments too weakly. A star marks what is adsorbed. Each fragment is alone in its cell on a clean face, where a film that grows is crowded and rough. Energies are electronic, with no zero-point energy unless they say so. The slab is Al48Ti36, with its lowest 48 atoms held, in a cell of 1.37 nm² by 27.5 Å, with a dipole correction. Its k-mesh is 2×2 shifted for structures and 3×3 for energies, which are extrapolated from a Gaussian smearing of 0.2 eV. Each energy had a search for lower electronic states. rev-vdW-DF2's also tested for a magnet, and the other methods have spin only where it found one. Free molecules and solids were relaxed in rev-vdW-DF2 too, in cells and meshes of their own, and each method has one cutoff for them and the slab. Atoms count as bonded within 1.22 times the sum of their covalent radii plus 0.1 Å, and hollows of different stacking aren't told apart. Wavenumbers are with the slab held still, so by the reduced mass the stretch of a bond to one of its atoms is too low, by up to about half where that atom is much the lighter.", "search": "The learned potential PET-MAD relaxed 112 starts, which were made by docking it at random sites. It then tried 96 changes to the lowest. Another learned potential relaxed 144 more starts. DFT relaxed 5 of the proposed structures.", "known_errors": ["Against 9 binding energies of H, O and small molecules on Ru, Rh and Ir, derived from measurements, the mean absolute error was 0.33 eV (29% of the mean size) in rev-vdW-DF2, 0.49 (43%) in r²SCAN+rVV10, 0.33 (29%) in optB88-vdW and 0.29 (25%) in RPBE. In rev-vdW-DF2, all of them were too strong. RPBE's error is mostly that of NH₃ and two alkanes, which it binds too weakly or not at all. In rev-vdW-DF2, 7 differences between them of over 0.2 eV (0.61 on average) were 25% off, and 100% had the right sign. So rev-vdW-DF2 missed our pass mark (0.2 eV and 25%, with differences under 50% off and 85% right in sign). Trends between faces are barely tested. No measured case had a halogen, a precursor or a large ligand, or was on Mo or a compound.", "In all 26 whole reactions that were checked against tabulated enthalpies (of metal halides, carbonyls and RuO₄), all four methods put the way from the gaseous precursor to the film too far uphill, by a mean 1.6 to 1.9 eV a molecule (47% to 57% of the mean size). Their spread doesn't show this error, and how it's shared among the steps is unknown.", "A random 75 early fragments were searched again, about three times as hard and from another seed. In rev-vdW-DF2 that found a state over 0.1 eV lower (3% of a mean formation energy) in 6 of them, by at most 0.8 eV. The larger ones among them had had about 50 to 65 starts on PET-MAD, where later ones have 112."], "first_starts_that_became_something_else_on_PET-MAD": {"Ti(CH3C(CH2)CH3)I2* + I*": 48, "TiI3* + CH3C(CH2)CH3*": 4}, "formation_energy_eV": {"reaction": "Ti(solid) + 4 CH4(g) + 3 HI(g) → Ti(CH3C(CH2)CH3)I3* + 5.5 H2(g)", "rev-vdW-DF2": -2.44, "r²SCAN+rVV10": -2.39, "optB88-vdW": -2.7, "RPBE": 0.04, "range": "2.74 eV, 145% of their mean size (0.31 eV without RPBE)", "signs": "differ, but only by RPBE's"}, "in_rev-vdW-DF2": {"bonded": "Ti to 4 Al and 1 Ti; C to 1 Al (×2); I to 1 Al (×3)", "bonds_to_the_slab_Å": {"Ti1–Al(s)": [2.72, 2.96, 2.96, 3.07], "Ti1–Ti(s)": [2.76], "C2–Al(s)": [2.11], "C5–Al(s)": [2.1], "I14–Al(s)": [2.75], "I15–Al(s)": [2.74], "I16–Al(s)": [2.71]}, "own_bonds_Å": {"Ti1–C2": 2.48, "C2–C5": 1.55, "C5–C6": 1.53, "C5–C10": 1.53, "Ti1–I14": 2.86, "Ti1–I15": 2.86, "Ti1–I16": 2.99}, "bader_charge_e": -2.11, "bader_charges_e": {"Ti1": 1.08, "C2": -0.69, "C5": -0.51, "C6": 0.01, "C10": 0.01, "I14": -0.62, "I15": -0.62, "I16": -0.65}, "work_function_eV": {"clean": 4.29, "with_it": 4.52}, "d_band_centre_of_the_bonded_atoms_when_clean_eV": 1.13, "largest_move_of_a_slab_atom_Å": 0.16, "poses_and_their_eV_above_it_on_the_structures_mesh": [["Ti to 4 Al and 1 Ti; C to 1 Al (×2); I to 1 Al (×3)", 0.0], ["Ti to 3 Al and 1 Ti; C to 1 Al; I to 1 Al (×3)", 0.26]], "structure_Å": "Ti1 0.00 0.00 1.57; C2 1.71 1.70 2.14; H3 2.62 1.21 2.53; H4 0.93 1.47 2.91; C5 1.94 3.24 2.10; C6 0.85 4.02 2.83; H7 -0.14 3.93 2.36; H8 1.10 5.09 2.87; H9 0.75 3.66 3.88; C10 3.29 3.55 2.75; H11 3.54 4.62 2.70; H12 3.27 3.26 3.82; H13 4.12 2.99 2.27; I14 -2.01 1.65 2.78; I15 1.96 -1.66 2.82; I16 -1.79 -2.09 2.75; Ti(s) -0.14 -0.18 -1.18; Al(s) 1.97 1.18 0.11; Al(s) -2.24 1.22 0.07; Al(s) 2.00 -1.60 0.08; Al(s) -2.20 -1.58 0.12; Al(s) 1.95 4.03 0.16"}, "doubts": ["Some of these results are doubtful; see the notes after them."], "notes_on_the_results": {"doubts": ["In DFT 3 of its 5 starts didn't stay whole, and the lowest of those became Ti(CH3C(CH2)CH3)I2* + I*, so this minimum may be a high and short-lived one, whose energy is no guide to how strongly the face binds it."]}, "run_times": ["a search for a fragment's poses with the learned potential PET-MAD (100 atoms): 952 s on 16 vCPUs (Intel Xeon).", "relaxations with a learned potential, and not DFT (100 atoms): 31 s on one shared H100.", "rev-vdW-DF2 relaxation of a slab, 6 runs (84 to 100 atoms): 24 to 844 s each on 16 vCPUs (AMD EPYC, Intel Xeon).", "rev-vdW-DF2 single point on a slab, with a search for lower electronic states, 3 runs (84 to 100 atoms): 22 to 334 s each on 16 vCPUs (AMD EPYC).", "r²SCAN+rVV10 single point on a slab, with a search for lower electronic states, 2 runs (84 to 100 atoms): 122 to 194 s each on 16 vCPUs (AMD EPYC).", "optB88-vdW single point on a slab, with a search for lower electronic states, 2 runs (84 to 100 atoms): 37 to 203 s each on 16 vCPUs (AMD EPYC, Intel Xeon).", "RPBE single point on a slab, with a search for lower electronic states, 2 runs (84 to 100 atoms): 27 to 66 s each on 16 vCPUs (AMD EPYC, Intel Xeon).", "rev-vdW-DF2 force constants of an adsorbate by finite differences in the DFT code, 3 runs (100 atoms): 717 to 1,499 s each on 16 vCPUs (Intel Xeon)."]}